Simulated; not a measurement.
{"formula": "NaTcBr5", "space_group": "C2/c", "property": "magnetic ground state among collinear orders", "method": {"name": "r²SCAN+rVV10", "program": "dft", "known_error": "On insulators without a U in our tests, it told rightly whether a magnet has a net moment or is an antiferromagnet in 124 of 135, missed measured ordered moments by 0.4 μB on average, and gave an order to 9 of 22 that really have none. Its competing phases and elements may have used any of our builds. Put on one zero, their energies agreed within 0.13 meV per atom in nine of ten, but about one magnetic run in fifty ended in another state."}, "notes": ["The moments are spins alone, and a site's is that within a sphere whose radius is about 0.4 of its atom's shortest bond. That holds only a third to three quarters of a 4d or 5d ion's spin.", "A label such as Br2 counts that element's sites, in the structure's order.", "Without a U, the gap in r²SCAN+rVV10 of a compound with moments on an open d shell can be several times too narrow."], "caution": "Some of these results are doubtful; see the notes after them.", "values": {"magnetic_order": "antiferromagnetic", "kind_of_order_is_decided_in_this_method": true, "net_moment_μB_per_formula_unit": 0.0, "site_moments_μB": {"Tc": [2.08, -2.08], "Br2": [0.08, -0.08], "Br3": [0.04, -0.04]}, "list_of_orders": [{"order": "the ground state's order (spins opposed in all of the Tc–Tc pairs at 4.60 Å and all at 7.02 Å)", "energy_meV_per_magnetic_atom": -16.9}, {"order": "spins opposed in half of the Tc–Tc pairs at 4.60 Å and half at 7.02 Å", "energy_meV_per_magnetic_atom": -11.6}, {"order": "spins opposed in half of the Tc–Tc pairs at 4.60 Å and all at 7.02 Å", "energy_meV_per_magnetic_atom": -11.6}, {"order": "spins opposed in none of the Tc–Tc pairs at 4.60 Å and all at 7.02 Å", "energy_meV_per_magnetic_atom": -7.7}, {"order": "parallel spins", "energy_meV_per_magnetic_atom": 0}]}, "structure": {"cell": {"a": 7.815, "b": 11.647, "c": 9.187, "beta": 107.39}, "sites": [["Na", "4e", 0, 0.4086, 0.25], ["Tc", "4a", 0, 0, 0], ["Br", "4e", 0, 0.0989, 0.25], ["Br", "8f", 0.1368, 0.1801, 0.626], ["Br", "8f", 0.1945, 0.4164, 0.9658]], "relaxed_in": "r²SCAN+rVV10", "starting_structure": "a calculated one from the Alexandria database"}, "ground_state": {"method": "r²SCAN+rVV10", "program": "dft", "energy_above_hull_meV_per_atom": 40}, "notes_on_the_results": {"notes": ["By their coarse meshes of k-points, the list's energies can be several meV off.", "The crystal's relaxation moved far from the starting structure.", "The crystal's strongest bonds, judged by their lengths, formed layers before its relaxation, and now form a three-dimensional network.", "Spins are opposed in all of the Tc–Tc pairs at 4.59 Å. The spins form alternating (011) layers, 3.5 Å apart.", "This is the lowest state found from 13 collinear starts. The list's distances and energies, per Tc, are from rougher runs with fewer k-points, on the structure relaxed from parallel spins. With the two compared states relaxed and with the full k-points, this state lies 16.9 meV per Tc below parallel spins. The list leaves out further states, from −6.2 up."]}}